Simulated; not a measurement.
{"formula": "RbCuF4", "space_group": "P2_1/c", "property": "electric field gradients and quadrupole couplings", "method": {"name": "r²SCAN", "program": "dft", "known_error": "In our tests on 74 crystals, 83 quadrupole couplings of various elements lay typically 10% from the measured ones, and within 25% four times in five, though small ones can be far off."}, "notes": ["The gradients are for atoms at rest. Vzz is the tensor's principal value of largest size. A coupling is the size of eQVzz/h, for the isotope's tabulated quadrupole moment Q (Stone, IAEA, INDC(NDS)-0833, 2021). A site's number counts its element's sites in the structure's order.", "The remaining notes are on the crystal's structure and ground state.", "In our tests on oxides and fluorides of Cu or Ag that is beyond divalent, the gap in r²SCAN was typically 45 to 65% narrower than HSE06's, which may itself be too wide."], "caution": "The crystal's structure or ground state is in some doubt; see the notes after the results.", "values": {"sites": {"Rb": {"Vzz_1e21_V_per_m2": -2.04, "asymmetry": 0.6, "isotope": "87Rb", "quadrupole_coupling_size_MHz": 6.58, "highest_NQR_line_MHz": 3.48}, "Cu": {"Vzz_1e21_V_per_m2": -23.3, "asymmetry": 0.02, "Vzz_axis": "at 90° to its shortest bond (to F)", "isotope": "63Cu", "quadrupole_coupling_size_MHz": 124, "highest_NQR_line_MHz": 62.0}, "F1": {"Vzz_1e21_V_per_m2": 18.7, "asymmetry": 0.09}, "F2": {"Vzz_1e21_V_per_m2": 21.7, "asymmetry": 0.04}}}, "structure": {"cell": {"a": 5.973, "b": 5.423, "c": 5.621, "beta": 90.63}, "sites": [["Rb", "2a", 0, 0, 0], ["Cu", "2d", 0.5, 0, 0.5], ["F", "4e", 0.2042, 0.0186, 0.4985], ["F", "4e", 0.4825, 0.7221, 0.3341]], "relaxed_in": "r²SCAN", "starting_structure": "a guess, made by putting other elements into another crystal's structure, and relaxing or resizing it with learned potentials"}, "ground_state": {"method": "r²SCAN", "program": "dft", "energy_above_hull_meV_per_atom": 41, "magnetic_order": "none"}, "notes_on_the_results": {"notes": ["Among the atoms of Cu, Vzz lies along 2 different directions.", "By Löwdin's projections, Cu's d orbitals hold 8.94 electrons, and dxy + dx²−y² − (dxz + dyz)/2 − dz² is −0.80, with z along the axis of Vzz. These counts move charge from anions to cations, so they compare only between sites with like neighbours, and to about 0.03 electron. A positive imbalance makes Vzz more positive, but uneven p orbitals, which aren't counted, often outweigh it.", "The remaining notes are on the crystal's structure and ground state.", "The crystal's relaxation moved far from the starting structure.", "The crystal lies 41 meV per atom above another structure of this formula, one from our own calculations in space group P-62m."]}, "run_times": {"this_property": ["r²SCAN single point with electric field gradients (12 atoms, 200 k-points): 28 s on 4 vCPUs (Intel Xeon).", "r²SCAN single point (12 atoms, 200 k-points): 11 s on 4 vCPUs (AMD EPYC).", "Together these used 2.6 vCPU-minutes."]}}